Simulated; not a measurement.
{"formula": "EuYTl2", "space_group": "P4/mmm", "property": "relaxed structure and formation energy", "method": {"name": "r²SCAN", "program": "our DFT code", "known_error": "On alloys and other crystals with few anions or none in our tests, it missed measured formation enthalpies by 0.05 eV per atom and volumes by 1.5% on average. Its competing phases and elements may have used any of our builds. Put on one zero, their energies agreed within 0.13 meV per atom in nine of ten, but about one magnetic run in fifty ended in another state."}, "notes": ["A learned potential took the relaxation's first steps, and DFT finished it. No distortion of lower symmetry was looked for, except any that an order of spins or orbitals brings, so the crystal may be unstable against one.", "The values with spin–orbit coupling rest on a further run, with no atom moved and the spins started along c. All the others leave it out. In our tests on six compounds, our DFT code and VASP differed by 0.01 eV per atom on average in the coupling's effect on the formation energy.", "The hull is built from a list of measured and predicted phases of these elements, in the same method. Most of those were relaxed by a learned potential and then loosely by DFT, which in a few left the potential's cell as it was.", "In our tests the cohesive energies of 22 transition metals missed by 0.4 eV per atom on average, and a compound carries its elements' errors in proportion.", "Without spin–orbit coupling, which lowers free atoms of Tl, Pb, Bi and Po, the cohesive energy is too high.", "The states at the Fermi level are averaged over about 0.1 eV.", "r²SCAN puts Eu's filled 4f levels too high, which narrows the gap of a compound of divalent Eu or closes it, and its volume can be 5% too small.", "r²SCAN can choose the wrong magnetic order in a metal."], "caution": "Some of these results are doubtful; see the notes after them.", "structure": {"cell": {"a": 3.87, "c": 7.733}, "sites": [["Eu", "1a", 0, 0, 0], ["Y", "1b", 0, 0, 0.5], ["Tl", "2h", 0.5, 0.5, 0.2671]], "relaxed_in": "r²SCAN", "before_relaxation": {"source": "a calculated one from the Alexandria database", "space_group": "P4/mmm", "cell": {"a": 3.888, "c": 7.779}, "sites": [["Eu", "1a", 0, 0, 0], ["Y", "1b", 0, 0, 0.5], ["Tl", "2h", 0.5, 0.5, 0.267]]}}, "values": {"formation_energy_eV_per_atom": -0.506, "energy_above_hull_meV_per_atom": 5, "cohesive_energy_eV_per_atom": 3.12, "band_gap_eV": 0.0, "states_at_fermi_level_per_eV_per_atom": 0.62, "unenhanced_sommerfeld_coefficient_mJ_per_K2_per_mol_of_atoms": 1.45, "density_g_per_cm3": 9.31, "volume_Å3_per_atom": 28.96, "magnetic_order": "ferromagnetic", "kind_of_order_is_decided_in_this_method": false, "net_moment_μB_per_formula_unit": 7.07, "formation_energy_with_spin_orbit_eV_per_atom": -0.562, "band_gap_with_spin_orbit_eV": 0.0, "states_at_fermi_level_with_spin_orbit_per_eV_per_atom": 0.71, "dimensions_of_bonding": 3, "is_polar": false, "nearest_neighbours_Å": {"Y–Tl": 3.28, "Eu–Tl": 3.43}, "neighbours": {"Eu": "8 Tl at 3.43 Å, 2 Y at 3.87 Å and 4 Eu at 3.87 Å", "Y": "8 Tl at 3.28 Å, 2 Eu at 3.87 Å and 4 Y at 3.87 Å", "Tl": "4 Y at 3.28 Å, 4 Eu at 3.43 Å and 1 Tl at 3.60 Å"}, "lowest_mixture_of_other_formulas": [{"formula": "EuTl", "space_group": "Pm-3m", "share_of_atoms": 0.5, "formation_energy_eV_per_atom": -0.531, "structure_is_from": "the Materials Project"}, {"formula": "YTl", "space_group": "Cmcm", "share_of_atoms": 0.5, "formation_energy_eV_per_atom": -0.491, "structure_is_by_analogy": true}], "energy_above_that_mixture_meV_per_atom": 5}, "notes_on_the_results": {"notes": ["The formation energy is relative to distorted bcc Eu (antiferromagnetic in r²SCAN), hcp Y (ferromagnetic in r²SCAN, unlike the real metal; the moments lower that metal by about 40 meV per Y atom) and hcp Tl.", "The YTl in the mixture lies 30 meV per atom below a measured form, which is in space group Pm-3m (COD 1527195).", "Learned potentials relaxed some other structures of this formula and put them higher, and DFT didn't calculate them, so one may still be lower. The nearest is in space group Fm-3m, and is estimated to lie about 30 meV per atom higher.", "The relaxed crystal is itself among the listed phases, one from Alexandria.", "The magnetic order is undecided, since the lowest states are too close to rank with confidence."]}, "run_times": {"relaxation_and_ground_state": ["The learned potential PET-OMat, first guess at the structure, which DFT may not use (4 atoms): 8 s on 4 vCPUs (Intel Xeon).", "Our DFT code, r²SCAN single point, 11 runs (spin-polarised): from 10 s (4 atoms, 72 k-points) to 50 s (8 atoms, 150 k-points, light settings) on 4 vCPUs (Intel Xeon), summing to 3.0 min.", "Our DFT code, r²SCAN single point, 3 runs (spin-polarised): from 17 s (16 atoms, 98 k-points, light settings) to 47 s (8 atoms, 864 k-points) on 16 vCPUs (Intel Xeon), summing to 88 s.", "Our DFT code, r²SCAN relaxation (4 atoms, 384 k-points, spin-polarised, 3 steps): 23 s on 4 vCPUs (Intel Xeon).", "Our DFT code, r²SCAN relaxation (4 atoms, 1,728 k-points, spin-polarised, 5 steps): 20 s on 16 vCPUs (Intel Xeon).", "Our DFT code, r²SCAN single point with band energies (4 atoms, 1,728 k-points, bands at 175 k-points, spin-polarised): 19 s on 16 vCPUs (Intel Xeon).", "Our DFT code, r²SCAN single point with density of states (4 atoms, 1,600 k-points, spin-polarised): 21 s on 16 vCPUs (Intel Xeon).", "Our DFT code, r²SCAN+SOC single point with density of states (4 atoms, 1,600 k-points): 36 s on 16 vCPUs (Intel Xeon).", "Together these used 63 vCPU-minutes."]}}